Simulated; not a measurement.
{"formula": "Cu3V2O8", "space_group": "P-1", "property": "barrier to an ion's migration", "of": {"ion": "Cu", "charge": 2, "mechanism": "vacancy", "path": "the easiest that leads in all three directions"}, "method": {"name": "r²SCAN in a supercell, on paths from nudged elastic bands in the learned potential PET-OMat", "program": "The DFT code, with UPET 0.3.1 and ASE 3.30 for the paths", "known_error": "For doubly charged ions in magnets we have compared only two barriers with measurements, and r²SCAN+U was within the measured range for Co in CoO, and 0.4 eV above it for Ni in NiO, where half of that came from a saddle that ended in a higher electronic state."}, "notes": ["The barrier is the least energy, above the lowest form of one isolated vacancy, at which the hops that were found join into one network in three directions. The energy to make the vacancy, its binding to other defects, and zero-point motion are left out.", "The supercell has 104 atoms and repeats every 10.8 Å, with the crystal's lattice held. The vacancy is made by removing Cu²⁺, against a uniform background charge, so no polaron goes with it.", "The potential's own figures and the size corrections come from structures that the learned potential PET-OMat relaxed and DFT didn't. The potential was trained on PBE, and has no notion of charge.", "Each energy has its own size correction, for the strain between the defect and its periodic copies, which the potential finds in a cell of 312 atoms. By a sum over point charges, the charge's interaction with its copies makes the barrier too high by about 0.7 eV divided by the static permittivity, which wasn't calculated.", "An element's sites are numbered in the order in which the structure lists them.", "The search follows a limited number of forms and hops, and can miss a lower path.", "Fixed settings of the search for hops, unless a run says otherwise: BFGS relaxes the defect's forms to 0.015 eV/Å or for 150 steps, whichever comes first. Each hop is first relaxed halfway along, in up to 5 of the roomiest ways past the atoms in between. Only hops that may bear on a barrier, and a few more, get a band, by one of those ways. Another way gets one only if its middle lies below that band's top, so a lower way can be missed. A band starts with 5 to 9 images between its ends, and has springs of 1 eV/Å² and the improved tangent. FIRE moves it to 0.3 eV/Å or for 25 steps, and then, with its top image climbing and looser limits for the others, to 0.04 eV/Å or for 80 steps. A band that passes a resting place is split there. A top image that hasn't settled is then moved on its own, by BFGS. A hop is given up if its ends relax to other places, if over 0.12 eV/Å is left on its top image, or if an atom jumps over 2.2 Å between images. In a larger cell BFGS relaxes each form and saddle to 0.01 eV/Å or for 110 steps, with a saddle kept from moving along its band. Any band still running 120 minutes into the search is stopped, and so is any relaxation at 180 minutes.", "Fixed settings of DFT's correction of a hop: it takes up to 10 quasi-Newton steps, which start from the potential's force constants and move no atom over 0.2 Å. They end once the next is predicted to change the energy by under 0.02 eV, or 0.06 after the last that is allowed, and that change is added. A saddle whose first forces reach 0.15 eV/Å (rms) is also tested by a step off it, if any step is left.", "The remaining notes are on the crystal's structure and ground state.", "r²SCAN can choose the wrong magnetic order, or give one to a crystal that really has none."], "caution": "Some of these results are doubtful; see the notes after them.", "values": {"barrier_in_all_three_directions_eV": 1.49, "hops_calculated_in_DFT": [{"between": "Cu1 and Cu2", "length_Å": 4.22, "saddle_above_the_lowest_form_eV": 1.28}, {"between": "Cu2 and Cu2", "length_Å": 4.68, "saddle_above_the_lowest_form_eV": 1.49}], "neighbours_of_the_moving_ion": {"at_the_limiting_saddle": "4 O at 1.89 to 2.07 Å and 2 V at 2.63 to 2.82 Å", "nearest_other_atom_there": "O at 2.94 Å", "nearest_O_there_had_they_not_moved": "1.66 to 2.44 Å", "nearest_O_when_it_is_on_its_lattice_site": "4 at 1.92 to 1.96 Å"}, "size_correction_in_the_barrier_eV": 0.02, "by_the_learned_potential_alone": {"barrier_in_all_three_directions_eV": 1.27, "energies_along_the_limiting_hop_without_size_correction_eV": [0.27, 0.48, 1.0, 1.25, 1.03, 0.92, 1.03, 1.25, 1.0, 0.51, 0.28], "limiting_hop_bows_by_Å": 0.4}}, "structure": {"cell": {"a": 5.079, "b": 5.415, "c": 6.501, "alpha": 69.46, "beta": 87.89, "gamma": 68.81}, "sites": [["Cu", "1a", 0, 0, 0], ["Cu", "2i", 0.2636, 0.1872, 0.329], ["V", "2i", 0.3668, 0.3421, 0.7853], ["O", "2i", 0.1374, 0.6698, 0.6518], ["O", "2i", 0.2282, 0.1975, 0.0325], ["O", "2i", 0.3106, 0.6444, 0.167], ["O", "2i", 0.3796, 0.1396, 0.6222]], "relaxed_in": "r²SCAN", "starting_structure": "a measured one from the Crystallography Open Database"}, "ground_state": {"method": "r²SCAN", "program": "dft", "energy_above_hull_meV_per_atom": 7, "magnetic_order": "antiferromagnetic"}, "notes_on_the_results": {"notes": ["As the potential relaxes it, without DFT, the vacancy is lowest at Cu1. It is 0.28 eV higher at Cu2.", "The path also needs 2 other kinds of hop, with lower saddles, which this calculation left to the potential.", "In the potential, and before any correction for the cell's size, the limiting hop has a resting place on the way, 0.34 eV below the saddle.", "The supercell's net moment is 1.0 μB with the vacancy at rest, and 1.0 at the saddle, where the moving Cu has 0.6. Each was started from one pattern of spins, and other states of the spins or orbitals, which weren't searched, could shift the barrier. Hops that differ only in the spins of their two sites count as one, so another of them may be lower.", "On the potential's vacancy and saddle, r²SCAN found forces of 0.31 eV/Å (rms). Relaxing them in r²SCAN moved atoms by up to 0.19 Å. That took 2 steps for the vacancy and 5 steps for the saddle.", "Of 15 candidate hops, the potential has a finished band for 8. With no correction for the cell's size, it has the limiting hop's top at 1.25 eV. The lowest hops that this calculation left to the potential are one from Cu1 to Cu2, of 3.18 Å, with its top at 0.73 eV; one from Cu2 to Cu2, of 4.07 Å, at 0.88 eV; one from Cu1 to Cu2, of 4.39 Å, at 0.96 eV. Those with no finished band include one from Cu1 to Cu2, of 3.88 Å, whose roughly relaxed middle lies at 1.77 eV.", "No barrier is given for the easiest path, since DFT didn't settle the saddle in 10 steps from the learned potential's structure.", "For such a defect a potential can be much farther from DFT than for a simple ion in a salt. To the potential this lattice is squeezed, with a mean pressure of 4.2 GPa, which can shift its own values. PET-OMat learned the oxides and fluorides of V with a Hubbard U. PET-OMat takes no spins as input, and learned mostly from parallel ones.", "In the supercell the potential has 0.88 eV for the saddle that limits its own easiest path, and on the same structures, with no atom moved, a second potential, MACE-MPA-0, has 0.72 eV.", "The remaining notes are on the crystal's structure and ground state.", "Another structure of this formula, a measured one (COD 9015127) in space group P2_1/c, lies 5 meV per atom below the crystal.", "Without a U, the gap in r²SCAN of a compound with moments on an open d shell can be several times too narrow."]}, "run_times": {"this_property": ["The learned potential PET-OMat, relaxations and nudged elastic bands for a vacancy's hops, then single points of the smaller cell in MACE-MPA-0 (103 atoms, at least 8 paths, minima and saddles relaxed again with 311 atoms): 27 min on 16 vCPUs (AMD EPYC).", "The learned potential PET-OMat, finite-difference Hessian to precondition DFT's steps, 3 runs (103 atoms): 87 s to 1.7 min each on 4 vCPUs (AMD EPYC), summing to 4.7 min.", "r²SCAN single point, 13 runs (103 atoms, 1 k-point, spin-polarised, charged cell): 22 to 36 s each on 16 vCPUs (AMD EPYC), summing to 5.9 min.", "Together these used 9.0 vCPU-hours."]}}